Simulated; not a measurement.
{"fragment": "CH3CO", "formula": "C2H3O", "face": "Ru(0001)", "about": "Part of a network of reactions for the thermal atomic layer deposition of Ru on itself. The slab was cut from the crystal at rev-vdW-DF2's lattice (a = 2.711, c = 4.276 Å), and is 6.4 Å thick, with its lowest 50% of atoms held. In rev-vdW-DF2's tests of this slab with Cl, CO and an adatom, a finer k-mesh than the energies' moved an energy of adsorption by up to 0.01 eV (0.5%), a wider cell (where the site was the same) by 0.01 eV (0.6%), and more held layers by 0.07 eV (3.3%), where the percentages are of those energies' mean size.", "method": "Plane-wave PAW DFT. rev-vdW-DF2 made the structures and vibrations, from starts that learned potentials proposed, and r²SCAN+rVV10, optB88-vdW and RPBE are single points on those structures. optB88-vdW is close kin to rev-vdW-DF2, so their agreement shows little, and RPBE has no dispersion, so it binds large fragments too weakly. A star marks what is adsorbed. Each fragment is alone in its cell on a clean face, where a film that grows is crowded and rough. Energies are electronic, with no zero-point energy unless they say so. The slab is Ru64, with its lowest 32 atoms held, in a cell of 1.02 nm² by 22.5 Å, with a dipole correction. Its k-mesh is 2×2 shifted for structures and 3×3 shifted for energies, which are extrapolated from a Gaussian smearing of 0.2 eV. Each energy had a search for lower electronic states. rev-vdW-DF2's also tested for a magnet, and the other methods have spin only where it found one. Free molecules and solids were relaxed in rev-vdW-DF2 too, in cells and meshes of their own, and each method has one cutoff for them and the slab. Atoms count as bonded within 1.22 times the sum of their covalent radii plus 0.1 Å, and hollows of different stacking aren't told apart. Wavenumbers are with the slab held still, so by the reduced mass the stretch of a bond to one of its atoms is too low, by up to about half where that atom is much the lighter.", "search": "The learned potential PET-MAD relaxed 48 starts, which were made by docking it at random sites. It then tried 32 changes to the lowest. Another learned potential relaxed 96 more starts. DFT relaxed 4 of the proposed structures.", "known_errors": ["Against 9 binding energies of H, O and small molecules on Ru, Rh and Ir, derived from measurements, the mean absolute error was 0.33 eV (29% of the mean size) in rev-vdW-DF2, 0.49 (43%) in r²SCAN+rVV10, 0.33 (29%) in optB88-vdW and 0.29 (25%) in RPBE. In rev-vdW-DF2, all of them were too strong. RPBE's error is mostly that of NH₃ and two alkanes, which it binds too weakly or not at all. In rev-vdW-DF2, 7 differences between them of over 0.2 eV (0.61 on average) were 25% off, and 100% had the right sign. So rev-vdW-DF2 missed our pass mark (0.2 eV and 25%, with differences under 50% off and 85% right in sign). Trends between faces are barely tested. No measured case had a halogen, a precursor or a large ligand, or was on Mo or a compound.", "A random 75 early fragments were searched again, about three times as hard and from another seed. In rev-vdW-DF2 that found a state over 0.1 eV lower (3% of a mean formation energy) in 6 of them, by at most 0.8 eV. The larger ones among them had had about 50 to 65 starts on PET-MAD, where later ones have 112."], "first_starts_that_became_something_else_on_PET-MAD": {"CH2CO* + H*": 1}, "formation_energy_eV": {"reaction": "2 CH4(g) + H2O(g) → CH3CO* + 3.5 H2(g)", "rev-vdW-DF2": 1.38, "r²SCAN+rVV10": 1.53, "optB88-vdW": 1.32, "RPBE": 2.3, "range": "0.98 eV, 60% of their mean size (0.21 eV without RPBE)", "signs": "agree"}, "in_rev-vdW-DF2": {"bonded": "C to 1 Ru; O to 1 Ru", "bonds_to_the_slab_Å": {"C5–Ru(s)": [2.01], "O6–Ru(s)": [2.12]}, "own_bonds_Å": {"C1–H2": 1.09, "C1–H3": 1.1, "C1–H4": 1.1, "C1–C5": 1.5, "C5–O6": 1.27}, "bader_charge_e": -0.36, "bader_charges_e": {"C1": 0.01, "H2": 0.03, "H3": 0.04, "H4": 0.04, "C5": 0.58, "O6": -1.07}, "work_function_eV": {"clean": 5.3, "with_it": 4.88}, "d_band_centre_of_the_bonded_atoms_when_clean_eV": -1.46, "largest_move_of_a_slab_atom_Å": 0.11, "wavenumbers_cm-1": "28 54 116 150 231 354 419 586 921 951 1058 1310 1350 1402 1411 2931 2993 3055", "poses_and_their_eV_above_it_on_the_structures_mesh": [["C to 1 Ru; O to 1 Ru", 0.0], ["C to 2 Ru; O to 2 Ru", 0.01], ["C to 2 Ru; O to 2 Ru", 0.03], ["C to 2 Ru; O to 2 Ru", 0.09]], "structure_Å": "C1 0.00 0.00 3.22; H2 0.57 -0.92 3.03; H3 -0.93 -0.25 3.76; H4 0.59 0.68 3.86; C5 -0.36 0.71 1.94; O6 -0.99 1.81 2.06; Ru(s) 0.09 0.03 0.11; Ru(s) -1.25 2.37 0.03"}, "run_times": ["a search for a fragment's poses with the learned potential PET-MAD (70 atoms): 197 s on 16 vCPUs (AMD EPYC).", "relaxations with a learned potential, and not DFT (70 atoms): 18 s on one shared H100.", "rev-vdW-DF2 relaxation of a slab, 5 runs (64 to 70 atoms): 29 to 136 s each on 16 vCPUs (AMD EPYC).", "rev-vdW-DF2 single point on a slab, with a search for lower electronic states, 4 runs (64 to 70 atoms): 16 to 310 s each on 16 vCPUs (AMD EPYC).", "r²SCAN+rVV10 single point on a slab, with a search for lower electronic states, 2 runs (64 to 70 atoms): 130 to 134 s each on 16 vCPUs (AMD EPYC).", "optB88-vdW single point on a slab, with a search for lower electronic states, 2 runs (64 to 70 atoms): 32 to 41 s each on 16 vCPUs (AMD EPYC).", "RPBE single point on a slab, with a search for lower electronic states, 2 runs (64 to 70 atoms): 24 to 29 s each on 16 vCPUs (AMD EPYC).", "rev-vdW-DF2 force constants of an adsorbate by finite differences in the DFT code (70 atoms): 377 s on 16 vCPUs (AMD EPYC)."]}